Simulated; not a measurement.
{"formula": "ScRh2Al", "space_group": "P4/mmm", "property": "relaxed structure and formation energy", "method": {"name": "r²SCAN", "program": "dft", "known_error": "On alloys and other crystals with few anions or none in our tests, it missed measured formation enthalpies by 0.05 eV per atom and volumes by 1.5% on average. Its competing phases and elements may have used any of our builds. Put on one zero, their energies agreed within 0.13 meV per atom in nine of ten, but about one magnetic run in fifty ended in another state."}, "notes": ["A learned potential took the relaxation's first steps, and DFT finished it. No distortion of lower symmetry was looked for, except any that an order of spins or orbitals brings, so the crystal may be unstable against one.", "The hull is built from a list of measured and predicted phases of these elements, in the same method. Most of those were relaxed by a learned potential and then loosely by DFT, which in a few left the potential's cell as it was.", "In our tests the cohesive energies of 22 transition metals missed by 0.4 eV per atom on average, and a compound carries its elements' errors in proportion.", "The states at the Fermi level are averaged over about 0.1 eV.", "The formation energy is relative to hcp Sc (ferromagnetic in r²SCAN, unlike the real metal; the moments lower that metal by about 40 meV per Sc atom), fcc Rh and fcc Al."], "structure": {"cell": {"a": 4.31, "c": 3.181}, "sites": [["Sc", "1a", 0, 0, 0], ["Rh", "2e", 0, 0.5, 0.5], ["Al", "1c", 0.5, 0.5, 0]], "relaxed_in": "r²SCAN", "before_relaxation": {"source": "a calculated one from the Open Quantum Materials Database", "space_group": "P4/mmm", "cell": {"a": 4.332, "c": 3.219}, "sites": [["Sc", "1a", 0, 0, 0], ["Rh", "2e", 0, 0.5, 0.5], ["Al", "1c", 0.5, 0.5, 0]]}}, "values": {"formation_energy_eV_per_atom": -1.138, "energy_above_hull_meV_per_atom": 23, "cohesive_energy_eV_per_atom": 5.76, "band_gap_eV": 0.0, "states_at_fermi_level_per_eV_per_atom": 0.14, "unenhanced_sommerfeld_coefficient_mJ_per_K2_per_mol_of_atoms": 0.34, "density_g_per_cm3": 7.81, "volume_Å3_per_atom": 14.77, "magnetic_order": "none", "dimensions_of_bonding": 3, "is_polar": false, "nearest_neighbours_Å": {"Rh–Al": 2.68, "Sc–Rh": 2.68}, "neighbours": {"Sc": "8 Rh at 2.68 Å, 4 Al at 3.05 Å and 2 Sc at 3.18 Å", "Rh": "4 Sc at 2.68 Å, 4 Al at 2.68 Å and 4 Rh at 3.05 Å", "Al": "8 Rh at 2.68 Å and 4 Sc at 3.05 Å"}, "shortest_distances_of_other_pairs_Å": {"Al–Al": 3.18}, "lowest_mixture_of_other_formulas": [{"formula": "ScRh3Al2", "space_group": "P-3m1", "share_of_atoms": 0.75, "formation_energy_eV_per_atom": -1.157, "structure_is_from": "Alexandria"}, {"formula": "ScRh", "space_group": "Pm-3m", "share_of_atoms": 0.25, "formation_energy_eV_per_atom": -1.075, "structure_is_from": "the Materials Project"}], "energy_above_that_mixture_meV_per_atom": -1}, "notes_on_the_results": {"notes": ["The crystal lies 23 meV per atom above another structure of this formula, one from the Materials Project in space group Fm-3m. That structure has a formation energy of −1.161 eV per atom and 14.8 Å³ per atom, and is listed with 4 atoms in its primitive cell. On its own mesh of k-points, that structure's gap is zero in r²SCAN.", "No lower state came from starting with parallel spins.", "Its electrons could fill whole bands, but these overlap the next by at least 0.89 eV."]}, "run_times": {"relaxation_and_ground_state": ["The learned potential PET-MAD, first guess at the structure, which DFT may not use (4 atoms): 23 s on 4 vCPUs (Intel Xeon).", "r²SCAN single point, 4 runs (4 atoms): from 4 s (504 k-points, light settings) to 6 s (504 k-points, spin-polarised, light settings) on 4 vCPUs, summing to 22 s.", "r²SCAN relaxation (4 atoms, 576 k-points, 6 steps): 9 s on 4 vCPUs (AMD EPYC).", "r²SCAN relaxation (4 atoms, 3,388 k-points, 6 steps): 11 s on 16 vCPUs (AMD EPYC).", "r²SCAN single point with band energies (4 atoms, 768 k-points, bands at 333 k-points): 8 s on 4 vCPUs (Intel Xeon).", "Together these used 7.1 vCPU-minutes."]}}